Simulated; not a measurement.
{"formula": "Sn2As2Te5", "space_group": "P-3m1", "property": "point defect", "of": {"defect": "Te vacancy", "site": ["Te", "2d", "1/3", "2/3", 0.419]}, "method": {"name": "HSE06 supercell at one k-point, with the atoms held where r²SCAN+rVV10 left them after a search in PBEsol, and corrected for its size", "program": "VASP 6.6.1, with our DFT code for the band gap and the permittivities, and pydefect 0.10.1 for the correction", "known_error": "Seven anion vacancies' levels were 0.5 eV from measured ones on average."}, "notes": ["The remaining notes are on the crystal's structure and ground state.", "With spin–orbit coupling a gap in r²SCAN+rVV10 is usually too narrow, so it needn't be nearer the real one than the gap without."], "caution": "Some of these results are doubtful; see the notes after them.", "values": {"host_band_gap_eV": 0.29, "stable_charges": [2, 0], "further_charges_may_be_stable": true, "transition_levels": [{"charges": "+2/0", "above_valence_band_eV": 0.15, "below_conduction_band_eV": 0.15}]}, "structure": {"cell": {"a": 4.239, "c": 17.031}, "sites": [["Sn", "2d", "1/3", "2/3", 0.1148], ["As", "2c", 0, 0, 0.3325], ["Te", "1a", 0, 0, 0], ["Te", "2d", "1/3", "2/3", 0.419], ["Te", "2d", "1/3", "2/3", 0.7739]], "relaxed_in": "r²SCAN+rVV10", "starting_structure": "a calculated one, made by putting other elements into a structure from the Materials Project or the Crystallography Open Database and relaxing it with the learned potential PET-OMat"}, "ground_state": {"method": "r²SCAN+rVV10", "program": "our DFT code", "energy_above_hull_meV_per_atom": 34, "magnetic_order": "none"}, "notes_on_the_results": {"notes": ["Charges from +2 to 0 were calculated, in a supercell of 63 atoms whose images lie 11.2 Å apart. There, at one mean-value k-point, away from Γ, VASP relaxed nine defect structures with PBEsol, and then, with r²SCAN+rVV10, the best at each charge that the defect held. A relaxation stops, often at its first step in the second functional, once it is predicted to gain under 4 meV more in the first or 8 meV in the second, and that gain is counted. One that runs out of steps may have up to 50 meV left. The size correction (after Kumagai and Oba) uses a static permittivity taken as 126 to over 200 by axis. In our DFT code's perturbation theory with r²SCAN a polar vibration is imaginary, at 59i cm⁻¹, perhaps only for want of k-points, and that vibration is taken as real and very soft. That functional gives this crystal a direct gap of only 0.19 eV, so the permittivity is a rough one, from a coarse k-mesh that avoids the points of high symmetry. Of three sites it is on the one that is lowest at a charge of +2, by 0.26 and 0.40 eV in PBEsol. Its other charges were started only there, and on another site its levels may differ.", "VASP then ran HSE06 on three of the defect's structures and on the perfect cell, with the atoms held. Those are the states that were stable in r²SCAN or might become so, and the hybrid hasn't tested any other charge. The valence-band top is the perfect cell's highest level, moved by r²SCAN's step from its k-point to the true top, and the gap of 0.3 eV is HSE06's by our DFT code. Spin–orbit coupling is left out, and may narrow that gap by up to a few tenths of an eV.", "As the Fermi level rises through the gap, the defect's charge goes from +2 to 0. (+2/0) lies 0.15 eV above the valence-band top and 0.15 eV below the conduction-band bottom. It takes more than one electron at once (negative U), and there the charge +1 lies 0.14 eV higher by a hydrogen-like estimate. No negative state was found to be stable in the gap.", "Counting from the valence-band top, the study from r²SCAN+rVV10's energies, in the same gap, has (+2/0) at 0.08 eV.", "At a charge of +2, its 3 nearest As (at first 2.86 Å away) move about 0.35 Å outwards. At a charge of 0, its 3 nearest As (at first 2.86 Å away) move by up to 0.4 Å outwards and 0.3 Å inwards.", "No run was made at a negative charge, since the search stops where PBEsol shows no level of the defect's own for more electrons, so such a state isn't ruled out. That near the valence-band top, and at so high a charge, (+2/0) may not lie in the gap at all, given the error of the correction for the cell's size.", "The remaining notes are on the crystal's structure and ground state.", "In r²SCAN+rVV10, a gap as narrow as this crystal's is often half the real one, or less."]}, "run_times": {"this_property": ["Our DFT code, r²SCAN single point, 2 runs (9 atoms): 8 s (36 k-points) and 14 s (225 k-points) on 4 vCPUs (AMD EPYC).", "Our DFT code, r²SCAN single point with band energies, 2 runs (9 atoms, 144 k-points): 11 s (bands at 96 k-points) and 12 s (bands at 78 k-points) on 16 vCPUs (AMD EPYC).", "Our DFT code, r²SCAN single point with band energies, 3 runs (9 atoms, 144 k-points): from 13 s to 25 s (both of those: bands at 51 k-points) on 4 vCPUs, summing to 53 s.", "Our DFT code, HSE06 single point with band energies, 6 runs (9 atoms, 98 k-points): from 3.2 min (bands at 7 k-points) to 6.4 min (bands at 20 k-points) on 16 vCPUs, summing to 33 min.", "Our DFT code, r²SCAN single point with band energies (9 atoms, 98 k-points, bands at 4 k-points): 9 s on 4 vCPUs (Intel Xeon 6975P-C).", "Our DFT code, r²SCAN DFPT permittivity and Born charges with their ground state (9 atoms, 36 k-points): 9.3 min on 4 vCPUs (AMD EPYC).", "Our DFT code, r²SCAN DFPT Γ-point phonons with their ground state (9 atoms, 36 k-points): 12 min on 4 vCPUs (AMD EPYC 9R45).", "pydefect, finite-size charge corrections, 10 runs: 2 to 3 s each on 4 vCPUs, summing to 22 s.", "Its runs, timed or not, include those on the perfect crystal, and the semilocal search for the defect's structures."]}}